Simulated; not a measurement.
{"material": "amorphous Hf₀.₆Ho₀.₄O₁.₈ on GaN", "family": "amorphous insulators on GaN and silicon carbide", "design": {"channel": "GaN", "host": "Hf", "guest": "Ho", "share": 0.4, "nitrogen": 0}, "what": "one periodic stack of amorphous Hf₀.₆Ho₀.₄O₁.₈ and GaN(0001), with two interfaces", "formula": "Ga120Hf21Ho14H18N120O72", "method": "Quenched from the melt with the learned potential PET-MAD, and partly relaxed in r²SCAN (our DFT code) with the channel's inner planes held. The barriers use this stack's line-up, HSE06 edges for the channel, and dielectric-dependent PBE0 edges for the vibrating glass. The channel is two mirrored halves, whose backs are capped with hydrogen and face each other across a gap.", "check_against_measurements": {"summary": "Barriers for holes were compared with 18 photoemission values from three groups, mostly of simple oxides on GaN. A change of insulator within one group's values was 0.63 eV off, against 1.03 eV for predicting no change, but among the metal oxides alone it was hardly better than predicting no change. Barriers for electrons failed the same check (1.6 eV off, no better than no change), and oxynitrides, the interface's own dipole and the other properties are unchecked.", "properties": {"barrier for holes": {"bar": "missed, with an error in a change of 0.63 eV, where 0.5 was allowed and predicting no change gives 1.03", "least_change_taken_as_resolved": "0.65 eV"}}, "failed": {"barrier for electrons": "an error in a change of 1.63 eV, against a bar of 0.50 and 1.60 for predicting no change"}}, "known_limit": "Against 12 measured cases on GaN and SiC, ten of this method's conduction edges were within about 0.8 eV, as often high as low. MgO's was about 3 eV too low, and that of an oxide of Al and Ti 1.5 eV too high. So a change in the barrier for electrons between insulators was no better than predicting none. Where our DFT code holds a lanthanide's 4f shell in the core, it uses pslibrary's PAW files with an added f projector. That projector was set by agreement with VASP, so a repeat in VASP isn't wholly independent.", "caveats": ["The learned potential treated Ho as Y. DFT has Ho with its 4f shell in the core, so the edges leave out any 4f levels.", "By our own rule, a cell is partly crystallised if its cations' strongest Bragg peak is over half a perfect crystal's. Glassy ones have 0.15 to 0.4 of it, and some lie between.", "The hybrid's gaps of these glasses can miss those of real films by about 2 eV either way. Silica's is 9.9 eV against a measured 8.9 (Afanas'ev and Stesmans, 2000), and MgO's barriers on GaN are 2.3 eV for holes and 0.1 for electrons, against a measured 1.2 and 2.8 (Supardan and colleagues, 2019)."], "against_photoemission": "This very pair wasn't compared. In the check's HfO₂ on GaN, the barrier for holes is 0.31 eV above the median of 2 series of measurements (whose values span 1.3 eV). This design may miss by another amount.", "quench_ps": 13.8, "partly_crystallised": false, "strongest_bragg_peak_of_the_cations": 0.424, "barriers_ev": {"electrons": 1.617, "holes": 1.221}, "r2scan_gap_at_one_k_point_ev": 2.43, "largest_force_left_ev_angstrom": 0.117, "structure_from_learned_potential": {"lattice_angstrom": [[9.567, 5.524, 0.0], [-9.567, 5.524, 0.0], [0.0, 0.0, 44.732]], "sites_fractional": [["Ga", 0.9936, 0.4922, 0.6294], ["Ga", 0.1644, 0.83, 0.6286], ["Ga", 0.9975, 0.9968, 0.6269], ["Ga", 0.1619, 0.3264, 0.6261], ["Ga", 0.33, 0.659, 0.6281], ["Ga", 0.3313, 0.1607, 0.6262], ["Ga", 0.4975, 0.4944, 0.6262], ["Ga", 0.6657, 0.8323, 0.6271], ["Ga", 0.496, 0.9938, 0.6289], ["Ga", 0.6665, 0.328, 0.6259], ["Ga", 0.8303, 0.6644, 0.6271], ["Ga", 0.8337, 0.164, 0.6258], ["N", 0.1625, 0.6606, 0.6147], ["N", 0.3304, 0.9931, 0.6128], ["N", 0.1647, 0.1615, 0.6123], ["N", 0.3314, 0.4956, 0.6128], ["N", 0.4966, 0.8269, 0.6136], ["N", 0.4995, 0.3293, 0.6127], ["N", 0.6631, 0.6635, 0.6129], ["N", 0.832, 0.9971, 0.6122], ["N", 0.663, 0.159, 0.613], ["N", 0.8313, 0.4978, 0.613], ["N", 0.9989, 0.8303, 0.6134], ["N", 0.998, 0.3319, 0.6124], ["Ga", 0.166, 0.6657, 0.5702], ["Ga", 0.333, 0.9985, 0.5694], ["Ga", 0.1664, 0.166, 0.569], ["Ga", 0.3333, 0.5, 0.5692], ["Ga", 0.4995, 0.8326, 0.5697], ["Ga", 0.5, 0.3328, 0.569], ["Ga", 0.6662, 0.6664, 0.5692], ["Ga", 0.8333, 0.9995, 0.5689], ["Ga", 0.6657, 0.1649, 0.5692], ["Ga", 0.8336, 0.5, 0.5694], ["Ga", 0.0003, 0.8331, 0.5695], ["Ga", 0.9998, 0.3339, 0.5691], ["N", 0.0, 0.5, 0.5549], ["N", 0.1667, 0.8333, 0.5549], ["N", 0.0, 0.0, 0.5549], ["N", 0.1667, 0.3333, 0.5549], ["N", 0.3333, 0.6667, 0.5549], ["N", 0.3333, 0.1667, 0.5549], ["N", 0.5, 0.5, 0.5549], ["N", 0.6667, 0.8333, 0.5549], ["N", 0.5, 0.0, 0.5549], ["N", 0.6667, 0.3333, 0.5549], ["N", 0.8333, 0.6667, 0.5549], ["N", 0.8333, 0.1667, 0.5549], ["Ga", 0.0, 0.5, 0.5111], ["Ga", 0.1667, 0.8333, 0.5111], ["Ga", 0.0, 0.0, 0.5111], ["Ga", 0.1667, 0.3333, 0.5111], ["Ga", 0.3333, 0.6667, 0.5111], ["Ga", 0.3333, 0.1667, 0.5111], ["Ga", 0.5, 0.5, 0.5111], ["Ga", 0.6667, 0.8333, 0.5111], ["Ga", 0.5, 0.0, 0.5111], ["Ga", 0.6667, 0.3333, 0.5111], ["Ga", 0.8333, 0.6667, 0.5111], ["Ga", 0.8333, 0.1667, 0.5111], ["N", 0.1667, 0.6667, 0.4968], ["N", 0.3333, 1.0, 0.4968], ["N", 0.1667, 0.1667, 0.4968], ["N", 0.3333, 0.5, 0.4968], ["N", 0.5, 0.8333, 0.4968], ["N", 0.5, 0.3333, 0.4968], ["N", 0.6667, 0.6667, 0.4968], ["N", 0.8333, 1.0, 0.4968], ["N", 0.6667, 0.1667, 0.4968], ["N", 0.8333, 0.5, 0.4968], ["N", 0.0, 0.8333, 0.4968], ["N", 1.0, 0.3333, 0.4968], ["Ga", 0.1667, 0.6667, 0.4531], ["Ga", 0.3333, 1.0, 0.4531], ["Ga", 0.1667, 0.1667, 0.4531], ["Ga", 0.3333, 0.5, 0.4531], ["Ga", 0.5, 0.8333, 0.4531], ["Ga", 0.5, 0.3333, 0.4531], ["Ga", 0.6667, 0.6667, 0.4531], ["Ga", 0.8333, 1.0, 0.4531], ["Ga", 0.6667, 0.1667, 0.4531], ["Ga", 0.8333, 0.5, 0.4531], ["Ga", 0.0, 0.8333, 0.4531], ["Ga", 1.0, 0.3333, 0.4531], ["N", 0.0, 0.5, 0.4387], ["N", 0.1667, 0.8333, 0.4387], ["N", 0.0, 0.0, 0.4387], ["N", 0.1667, 0.3333, 0.4387], ["N", 0.3333, 0.6667, 0.4387], ["N", 0.3333, 0.1667, 0.4387], ["N", 0.5, 0.5, 0.4387], ["N", 0.6667, 0.8333, 0.4387], ["N", 0.5, 0.0, 0.4387], ["N", 0.6667, 0.3333, 0.4387], ["N", 0.8333, 0.6667, 0.4387], ["N", 0.8333, 0.1667, 0.4387], ["Ga", 0.0, 0.5, 0.395], ["Ga", 0.1667, 0.8333, 0.395], ["Ga", 0.0, 0.0, 0.395], ["Ga", 0.1667, 0.3333, 0.395], ["Ga", 0.3333, 0.6667, 0.395], ["Ga", 0.3333, 0.1667, 0.395], ["Ga", 0.5, 0.5, 0.395], ["Ga", 0.6667, 0.8333, 0.395], ["Ga", 0.5, 0.0, 0.395], ["Ga", 0.6667, 0.3333, 0.395], ["Ga", 0.8333, 0.6667, 0.395], ["Ga", 0.8333, 0.1667, 0.395], ["N", 0.1667, 0.6667, 0.3807], ["N", 0.3333, 1.0, 0.3807], ["N", 0.1667, 0.1667, 0.3807], ["N", 0.3333, 0.5, 0.3807], ["N", 0.5, 0.8333, 0.3807], ["N", 0.5, 0.3333, 0.3807], ["N", 0.6667, 0.6667, 0.3807], ["N", 0.8333, 1.0, 0.3807], ["N", 0.6667, 0.1667, 0.3807], ["N", 0.8333, 0.5, 0.3807], ["N", 0.0, 0.8333, 0.3807], ["N", 1.0, 0.3333, 0.3807], ["H", 0.3333, 1.0, 0.3579], ["H", 0.1667, 0.1667, 0.3579], ["H", 0.3333, 0.5, 0.3579], ["H", 0.5, 0.8333, 0.3579], ["H", 0.6667, 0.6667, 0.3579], ["H", 0.6667, 0.1667, 0.3579], ["H", 0.8333, 0.5, 0.3579], ["H", 0.0, 0.8333, 0.3579], ["H", 1.0, 0.3333, 0.3579], ["Ga", 0.003, 0.5074, 0.9996], ["Ga", 0.1711, 0.8421, 0.0009], ["Ga", 0.0073, 0.0116, 0.9999], ["Ga", 0.1689, 0.3432, 0.0019], ["Ga", 0.3417, 0.6729, 0.9997], ["Ga", 0.3387, 0.1748, 0.0019], ["Ga", 0.5025, 0.5039, 0.0003], ["Ga", 0.6734, 0.8395, 0.9992], ["Ga", 0.5046, 0.0074, 0.0011], ["Ga", 0.6694, 0.3398, 0.9988], ["Ga", 0.8372, 0.6751, 0.9989], ["Ga", 0.8375, 0.1745, 0.9996], ["N", 0.1722, 0.6738, 0.0135], ["N", 0.3366, 0.0063, 0.0151], ["N", 0.1724, 0.1767, 0.0152], ["N", 0.3372, 0.5069, 0.015], ["N", 0.5062, 0.8406, 0.0139], ["N", 0.5053, 0.3393, 0.0147], ["N", 0.6707, 0.6715, 0.0144], ["N", 0.8382, 0.0077, 0.0136], ["N", 0.6708, 0.1742, 0.0145], ["N", 0.8366, 0.5069, 0.0134], ["N", 0.004, 0.8415, 0.0139], ["N", 0.0012, 0.3411, 0.0147], ["Ga", 0.1674, 0.6672, 0.0576], ["Ga", 0.3337, 0.0005, 0.0585], ["Ga", 0.1673, 0.1677, 0.0584], ["Ga", 0.3342, 0.5011, 0.0583], ["Ga", 0.5012, 0.8341, 0.0577], ["Ga", 0.5013, 0.3345, 0.0581], ["Ga", 0.6674, 0.6673, 0.0577], ["Ga", 0.8338, 0.0009, 0.0575], ["Ga", 0.6677, 0.1682, 0.0579], ["Ga", 0.8337, 0.5009, 0.0574], ["Ga", 0.0002, 0.8341, 0.0577], ["Ga", 0.9997, 0.3342, 0.0582], ["N", 0.0, 0.5, 0.0724], ["N", 0.1667, 0.8333, 0.0724], ["N", 0.0, 0.0, 0.0724], ["N", 0.1667, 0.3333, 0.0724], ["N", 0.3333, 0.6667, 0.0724], ["N", 0.3333, 0.1667, 0.0724], ["N", 0.5, 0.5, 0.0724], ["N", 0.6667, 0.8333, 0.0724], ["N", 0.5, 0.0, 0.0724], ["N", 0.6667, 0.3333, 0.0724], ["N", 0.8333, 0.6667, 0.0724], ["N", 0.8333, 0.1667, 0.0724], ["Ga", 0.0, 0.5, 0.1161], ["Ga", 0.1667, 0.8333, 0.1161], ["Ga", 0.0, 0.0, 0.1161], ["Ga", 0.1667, 0.3333, 0.1161], ["Ga", 0.3333, 0.6667, 0.1161], ["Ga", 0.3333, 0.1667, 0.1161], ["Ga", 0.5, 0.5, 0.1161], ["Ga", 0.6667, 0.8333, 0.1161], ["Ga", 0.5, 0.0, 0.1161], ["Ga", 0.6667, 0.3333, 0.1161], ["Ga", 0.8333, 0.6667, 0.1161], ["Ga", 0.8333, 0.1667, 0.1161], ["N", 0.1667, 0.6667, 0.1304], ["N", 0.3333, 1.0, 0.1304], ["N", 0.1667, 0.1667, 0.1304], ["N", 0.3333, 0.5, 0.1304], ["N", 0.5, 0.8333, 0.1304], ["N", 0.5, 0.3333, 0.1304], ["N", 0.6667, 0.6667, 0.1304], ["N", 0.8333, 1.0, 0.1304], ["N", 0.6667, 0.1667, 0.1304], ["N", 0.8333, 0.5, 0.1304], ["N", 0.0, 0.8333, 0.1304], ["N", 1.0, 0.3333, 0.1304], ["Ga", 0.1667, 0.6667, 0.1742], ["Ga", 0.3333, 1.0, 0.1742], ["Ga", 0.1667, 0.1667, 0.1742], ["Ga", 0.3333, 0.5, 0.1742], ["Ga", 0.5, 0.8333, 0.1742], ["Ga", 0.5, 0.3333, 0.1742], ["Ga", 0.6667, 0.6667, 0.1742], ["Ga", 0.8333, 1.0, 0.1742], ["Ga", 0.6667, 0.1667, 0.1742], ["Ga", 0.8333, 0.5, 0.1742], ["Ga", 0.0, 0.8333, 0.1742], ["Ga", 1.0, 0.3333, 0.1742], ["N", 0.0, 0.5, 0.1885], ["N", 0.1667, 0.8333, 0.1885], ["N", 0.0, 0.0, 0.1885], ["N", 0.1667, 0.3333, 0.1885], ["N", 0.3333, 0.6667, 0.1885], ["N", 0.3333, 0.1667, 0.1885], ["N", 0.5, 0.5, 0.1885], ["N", 0.6667, 0.8333, 0.1885], ["N", 0.5, 0.0, 0.1885], ["N", 0.6667, 0.3333, 0.1885], ["N", 0.8333, 0.6667, 0.1885], ["N", 0.8333, 0.1667, 0.1885], ["Ga", 0.0, 0.5, 0.2322], ["Ga", 0.1667, 0.8333, 0.2322], ["Ga", 0.0, 0.0, 0.2322], ["Ga", 0.1667, 0.3333, 0.2322], ["Ga", 0.3333, 0.6667, 0.2322], ["Ga", 0.3333, 0.1667, 0.2322], ["Ga", 0.5, 0.5, 0.2322], ["Ga", 0.6667, 0.8333, 0.2322], ["Ga", 0.5, 0.0, 0.2322], ["Ga", 0.6667, 0.3333, 0.2322], ["Ga", 0.8333, 0.6667, 0.2322], ["Ga", 0.8333, 0.1667, 0.2322], ["N", 0.1667, 0.6667, 0.2466], ["N", 0.3333, 1.0, 0.2466], ["N", 0.1667, 0.1667, 0.2466], ["N", 0.3333, 0.5, 0.2466], ["N", 0.5, 0.8333, 0.2466], ["N", 0.5, 0.3333, 0.2466], ["N", 0.6667, 0.6667, 0.2466], ["N", 0.8333, 1.0, 0.2466], ["N", 0.6667, 0.1667, 0.2466], ["N", 0.8333, 0.5, 0.2466], ["N", 0.0, 0.8333, 0.2466], ["N", 1.0, 0.3333, 0.2466], ["H", 0.3333, 1.0, 0.2694], ["H", 0.1667, 0.1667, 0.2694], ["H", 0.3333, 0.5, 0.2694], ["H", 0.5, 0.8333, 0.2694], ["H", 0.6667, 0.6667, 0.2694], ["H", 0.6667, 0.1667, 0.2694], ["H", 0.8333, 0.5, 0.2694], ["H", 0.0, 0.8333, 0.2694], ["H", 1.0, 0.3333, 0.2694], ["O", 0.008, 0.084, 0.7267], ["O", 0.349, 0.6793, 0.9579], ["O", 0.4949, 0.4901, 0.669], ["Ho", 0.1649, 0.039, 0.6982], ["O", 0.5055, 0.6107, 0.8392], ["O", 0.8717, 0.7983, 0.8337], ["O", 0.7108, 0.5879, 0.7821], ["O", 0.021, 0.5289, 0.9575], ["O", 0.7045, 0.5336, 0.7188], ["O", 0.6958, 0.5377, 0.8416], ["Ho", 0.9805, 0.8715, 0.9276], ["Hf", 0.5255, 0.4673, 0.8099], ["O", 0.3519, 0.9977, 0.7228], ["O", 0.3311, 0.742, 0.8543], ["Ho", 0.3214, 0.5442, 0.8723], ["O", 0.2041, 0.0603, 0.9102], ["Hf", 0.8675, 0.6195, 0.8151], ["Hf", 0.8031, 0.2957, 0.6944], ["O", 0.3387, 0.1538, 0.6668], ["O", 0.7466, 0.1053, 0.7197], ["O", 0.1589, 0.8214, 0.6711], ["O", 0.3059, 0.2817, 0.7161], ["Hf", 0.1556, 0.7466, 0.8697], ["O", 0.854, 0.6902, 0.9579], ["Ho", 0.5002, 0.3071, 0.6952], ["Ho", 0.46, 0.1315, 0.8138], ["O", 0.0269, 0.7093, 0.907], ["O", 0.012, 0.7917, 0.7886], ["O", 0.5131, 0.0101, 0.8445], ["Hf", 0.2, 0.2196, 0.9371], ["O", 0.8366, 0.1987, 0.9587], ["O", 0.0149, 0.6242, 0.8416], ["Hf", 0.0282, 0.2269, 0.8216], ["O", 0.5059, 0.1084, 0.9042], ["O", 0.3154, 0.852, 0.907], ["Ho", 0.2217, 0.859, 0.7614], ["O", 0.2844, 0.6914, 0.7794], ["O", 0.3076, 0.3617, 0.9036], ["Hf", 0.6999, 0.7142, 0.8629], ["O", 0.6889, 0.8414, 0.6685], ["Hf", 0.6783, 0.1833, 0.9334], ["O", 0.664, 0.884, 0.8551], ["Ho", 0.1849, 0.2682, 0.7567], ["O", 0.4886, 0.7258, 0.8993], ["Ho", 0.0071, 0.3537, 0.9265], ["O", 0.1605, 0.5579, 0.9015], ["Hf", 0.3248, 0.8098, 0.6931], ["O", 0.0293, 0.0736, 0.7911], ["O", 0.1941, 0.3562, 0.8448], ["Ho", 0.7994, 0.5244, 0.9254], ["O", 0.9918, 0.0027, 0.6684], ["O", 0.3182, 0.6414, 0.671], ["Hf", 0.1941, 0.6858, 0.937], ["O", 0.4905, 0.5034, 0.9599], ["O", 0.2087, 0.4578, 0.7322], ["Hf", 0.857, 0.0509, 0.8785], ["O", 0.8192, 0.3466, 0.9092], ["O", 0.6751, 0.345, 0.957], ["O", 0.1646, 0.3292, 0.6665], ["O", 0.7656, 0.8345, 0.7212], ["Hf", 0.8447, 0.0133, 0.695], ["Hf", 0.347, 0.0273, 0.9334], ["Hf", 0.548, 0.0367, 0.737], ["O", 0.0568, 0.3309, 0.7833], ["O", 0.2542, 0.0286, 0.7936], ["O", 0.6689, 0.6116, 0.9043], ["O", 0.4996, 0.0024, 0.7794], ["O", 0.045, 0.8534, 0.7297], ["O", 0.1548, 0.344, 0.9605], ["Hf", 0.076, 0.949, 0.8205], ["O", 0.4591, 0.8294, 0.7274], ["Hf", 0.5604, 0.6669, 0.9345], ["O", 0.4727, 0.9602, 0.6691], ["Hf", 0.3026, 0.4596, 0.6937], ["O", 0.0403, 0.0399, 0.9594], ["O", 0.0214, 0.1763, 0.9067], ["Hf", 0.6631, 0.669, 0.6938], ["O", 0.8916, 0.443, 0.7278], ["O", 0.506, 0.038, 0.9602], ["O", 0.8853, 0.4894, 0.7848], ["O", 0.8444, 0.1677, 0.6675], ["Hf", 0.51, 0.9237, 0.8836], ["Hf", 0.4266, 0.6519, 0.7566], ["O", 0.6656, 0.3068, 0.6675], ["O", 0.4849, 0.5988, 0.7182], ["Ho", 0.2525, 0.2069, 0.8687], ["Ho", 0.906, 0.8873, 0.758], ["O", 0.5689, 0.32, 0.7858], ["O", 0.9558, 0.4707, 0.6704], ["O", 0.8506, 0.873, 0.8914], ["O", 0.1917, 0.8558, 0.9583], ["O", 0.7008, 0.0411, 0.9044], ["O", 0.415, 0.2884, 0.8347], ["O", 0.1626, 0.6921, 0.7247], ["O", 0.5863, 0.7759, 0.7801], ["O", 0.6223, 0.2512, 0.7273], ["Ho", 0.0735, 0.5103, 0.7604], ["Ho", 0.4985, 0.8308, 0.8169], ["O", 0.3375, 0.1778, 0.9598], ["O", 0.867, 0.1806, 0.8455], ["O", 0.1937, 0.9317, 0.8529], ["O", 0.8198, 0.6683, 0.6682], ["Ho", 0.9707, 0.6498, 0.6991], ["Hf", 0.7229, 0.436, 0.7563], ["O", 0.6785, 0.8277, 0.9585], ["O", 0.0425, 0.0773, 0.8491], ["O", 0.3879, 0.465, 0.779]]}, "structure_after_r2scan": {"lattice_angstrom": [[9.567, 5.524, 0.0], [-9.567, 5.524, 0.0], [0.0, 0.0, 44.732]], "sites_fractional": [["Ga", 0.9937, 0.4908, 0.6293], ["Ga", 0.1647, 0.828, 0.6288], ["Ga", 0.9989, 0.996, 0.6272], ["Ga", 0.1626, 0.3253, 0.6262], ["Ga", 0.3308, 0.6575, 0.6283], ["Ga", 0.3318, 0.1589, 0.6265], ["Ga", 0.4983, 0.493, 0.6264], ["Ga", 0.6667, 0.8308, 0.6275], ["Ga", 0.4961, 0.9919, 0.6291], ["Ga", 0.667, 0.3267, 0.6258], ["Ga", 0.8314, 0.6634, 0.6273], ["Ga", 0.8341, 0.1623, 0.6259], ["N", 0.1632, 0.6591, 0.6148], ["N", 0.3309, 0.9915, 0.613], ["N", 0.1656, 0.1605, 0.6124], ["N", 0.3324, 0.4944, 0.6129], ["N", 0.4974, 0.8255, 0.6138], ["N", 0.4998, 0.3278, 0.6128], ["N", 0.664, 0.6623, 0.6132], ["N", 0.8328, 0.9955, 0.6125], ["N", 0.6636, 0.1575, 0.6131], ["N", 0.8316, 0.4966, 0.613], ["N", 0.9998, 0.8294, 0.6135], ["N", 0.9983, 0.3303, 0.6125], ["Ga", 0.166, 0.6656, 0.5703], ["Ga", 0.3331, 0.9984, 0.5696], ["Ga", 0.1665, 0.1658, 0.5691], ["Ga", 0.3334, 0.4999, 0.5693], ["Ga", 0.4996, 0.8325, 0.5699], ["Ga", 0.4999, 0.3327, 0.5691], ["Ga", 0.6665, 0.6664, 0.5694], ["Ga", 0.8334, 0.9994, 0.5691], ["Ga", 0.6657, 0.1647, 0.5694], ["Ga", 0.8337, 0.5, 0.5694], ["Ga", 0.0006, 0.8331, 0.5696], ["Ga", 0.9999, 0.3338, 0.5692], ["N", 0.0, 0.5, 0.5549], ["N", 0.1667, 0.8333, 0.5549], ["N", 0.0, 0.0, 0.5549], ["N", 0.1667, 0.3333, 0.5549], ["N", 0.3333, 0.6667, 0.5549], ["N", 0.3333, 0.1667, 0.5549], ["N", 0.5, 0.5, 0.5549], ["N", 0.6667, 0.8333, 0.5549], ["N", 0.5, 0.0, 0.5549], ["N", 0.6667, 0.3333, 0.5549], ["N", 0.8333, 0.6667, 0.5549], ["N", 0.8333, 0.1667, 0.5549], ["Ga", 0.0, 0.5, 0.5111], ["Ga", 0.1667, 0.8333, 0.5111], ["Ga", 0.0, 0.0, 0.5111], ["Ga", 0.1667, 0.3333, 0.5111], ["Ga", 0.3333, 0.6667, 0.5111], ["Ga", 0.3333, 0.1667, 0.5111], ["Ga", 0.5, 0.5, 0.5111], ["Ga", 0.6667, 0.8333, 0.5111], ["Ga", 0.5, 0.0, 0.5111], ["Ga", 0.6667, 0.3333, 0.5111], ["Ga", 0.8333, 0.6667, 0.5111], ["Ga", 0.8333, 0.1667, 0.5111], ["N", 0.1667, 0.6667, 0.4968], ["N", 0.3333, 1.0, 0.4968], ["N", 0.1667, 0.1667, 0.4968], ["N", 0.3333, 0.5, 0.4968], ["N", 0.5, 0.8333, 0.4968], ["N", 0.5, 0.3333, 0.4968], ["N", 0.6667, 0.6667, 0.4968], ["N", 0.8333, 1.0, 0.4968], ["N", 0.6667, 0.1667, 0.4968], ["N", 0.8333, 0.5, 0.4968], ["N", 0.0, 0.8333, 0.4968], ["N", 1.0, 0.3333, 0.4968], ["Ga", 0.1667, 0.6667, 0.4531], ["Ga", 0.3333, 1.0, 0.4531], ["Ga", 0.1667, 0.1667, 0.4531], ["Ga", 0.3333, 0.5, 0.4531], ["Ga", 0.5, 0.8333, 0.4531], ["Ga", 0.5, 0.3333, 0.4531], ["Ga", 0.6667, 0.6667, 0.4531], ["Ga", 0.8333, 1.0, 0.4531], ["Ga", 0.6667, 0.1667, 0.4531], ["Ga", 0.8333, 0.5, 0.4531], ["Ga", 0.0, 0.8333, 0.4531], ["Ga", 1.0, 0.3333, 0.4531], ["N", 0.0, 0.5, 0.4387], ["N", 0.1667, 0.8333, 0.4387], ["N", 0.0, 0.0, 0.4387], ["N", 0.1667, 0.3333, 0.4387], ["N", 0.3333, 0.6667, 0.4387], ["N", 0.3333, 0.1667, 0.4387], ["N", 0.5, 0.5, 0.4387], ["N", 0.6667, 0.8333, 0.4387], ["N", 0.5, 0.0, 0.4387], ["N", 0.6667, 0.3333, 0.4387], ["N", 0.8333, 0.6667, 0.4387], ["N", 0.8333, 0.1667, 0.4387], ["Ga", 0.0, 0.5, 0.395], ["Ga", 0.1667, 0.8333, 0.395], ["Ga", 0.0, 0.0, 0.395], ["Ga", 0.1667, 0.3333, 0.395], ["Ga", 0.3333, 0.6667, 0.395], ["Ga", 0.3333, 0.1667, 0.395], ["Ga", 0.5, 0.5, 0.395], ["Ga", 0.6667, 0.8333, 0.395], ["Ga", 0.5, 0.0, 0.395], ["Ga", 0.6667, 0.3333, 0.395], ["Ga", 0.8333, 0.6667, 0.395], ["Ga", 0.8333, 0.1667, 0.395], ["N", 0.1667, 0.6667, 0.3807], ["N", 0.3333, 1.0, 0.3807], ["N", 0.1667, 0.1667, 0.3807], ["N", 0.3333, 0.5, 0.3807], ["N", 0.5, 0.8333, 0.3807], ["N", 0.5, 0.3333, 0.3807], ["N", 0.6667, 0.6667, 0.3807], ["N", 0.8333, 1.0, 0.3807], ["N", 0.6667, 0.1667, 0.3807], ["N", 0.8333, 0.5, 0.3807], ["N", 0.0, 0.8333, 0.3807], ["N", 1.0, 0.3333, 0.3807], ["H", 0.3333, 1.0, 0.3579], ["H", 0.1667, 0.1667, 0.3579], ["H", 0.3333, 0.5, 0.3579], ["H", 0.5, 0.8333, 0.3579], ["H", 0.6667, 0.6667, 0.3579], ["H", 0.6667, 0.1667, 0.3579], ["H", 0.8333, 0.5, 0.3579], ["H", 0.0, 0.8333, 0.3579], ["H", 1.0, 0.3333, 0.3579], ["Ga", 0.0006, 0.5054, 0.9994], ["Ga", 0.1692, 0.8397, 0.0006], ["Ga", 0.0054, 0.0088, 0.9996], ["Ga", 0.1684, 0.3413, 0.0015], ["Ga", 0.3387, 0.6721, 0.0006], ["Ga", 0.3381, 0.1732, 0.0014], ["Ga", 0.5021, 0.506, 0.9996], ["Ga", 0.6718, 0.8402, 0.9994], ["Ga", 0.5036, 0.0058, 0.0012], ["Ga", 0.6683, 0.3378, 0.998], ["Ga", 0.8329, 0.6737, 0.9979], ["Ga", 0.8366, 0.1726, 0.9995], ["N", 0.1681, 0.6716, 0.0139], ["N", 0.3351, 0.0045, 0.0147], ["N", 0.1715, 0.1745, 0.0148], ["N", 0.3361, 0.5051, 0.0148], ["N", 0.5046, 0.8398, 0.0143], ["N", 0.5047, 0.3397, 0.0138], ["N", 0.6694, 0.6721, 0.0144], ["N", 0.8385, 0.0075, 0.0139], ["N", 0.6704, 0.1735, 0.0143], ["N", 0.8343, 0.5066, 0.0126], ["N", 0.0012, 0.838, 0.0132], ["N", 0.0009, 0.3404, 0.0144], ["Ga", 0.1666, 0.667, 0.0578], ["Ga", 0.3335, 0.0004, 0.0583], ["Ga", 0.1671, 0.1675, 0.0582], ["Ga", 0.3341, 0.5007, 0.0582], ["Ga", 0.501, 0.8342, 0.0579], ["Ga", 0.5014, 0.3347, 0.0577], ["Ga", 0.6673, 0.6674, 0.0577], ["Ga", 0.8339, 0.001, 0.0576], ["Ga", 0.6676, 0.1682, 0.0577], ["Ga", 0.8332, 0.501, 0.057], ["Ga", 0.9995, 0.8335, 0.0574], ["Ga", 0.9997, 0.3342, 0.058], ["N", 0.0, 0.5, 0.0724], ["N", 0.1667, 0.8333, 0.0724], ["N", 0.0, 0.0, 0.0724], ["N", 0.1667, 0.3333, 0.0724], ["N", 0.3333, 0.6667, 0.0724], ["N", 0.3333, 0.1667, 0.0724], ["N", 0.5, 0.5, 0.0724], ["N", 0.6667, 0.8333, 0.0724], ["N", 0.5, 0.0, 0.0724], ["N", 0.6667, 0.3333, 0.0724], ["N", 0.8333, 0.6667, 0.0724], ["N", 0.8333, 0.1667, 0.0724], ["Ga", 0.0, 0.5, 0.1161], ["Ga", 0.1667, 0.8333, 0.1161], ["Ga", 0.0, 0.0, 0.1161], ["Ga", 0.1667, 0.3333, 0.1161], ["Ga", 0.3333, 0.6667, 0.1161], ["Ga", 0.3333, 0.1667, 0.1161], ["Ga", 0.5, 0.5, 0.1161], ["Ga", 0.6667, 0.8333, 0.1161], ["Ga", 0.5, 0.0, 0.1161], ["Ga", 0.6667, 0.3333, 0.1161], ["Ga", 0.8333, 0.6667, 0.1161], ["Ga", 0.8333, 0.1667, 0.1161], ["N", 0.1667, 0.6667, 0.1304], ["N", 0.3333, 1.0, 0.1304], ["N", 0.1667, 0.1667, 0.1304], ["N", 0.3333, 0.5, 0.1304], ["N", 0.5, 0.8333, 0.1304], ["N", 0.5, 0.3333, 0.1304], ["N", 0.6667, 0.6667, 0.1304], ["N", 0.8333, 1.0, 0.1304], ["N", 0.6667, 0.1667, 0.1304], ["N", 0.8333, 0.5, 0.1304], ["N", 0.0, 0.8333, 0.1304], ["N", 1.0, 0.3333, 0.1304], ["Ga", 0.1667, 0.6667, 0.1742], ["Ga", 0.3333, 1.0, 0.1742], ["Ga", 0.1667, 0.1667, 0.1742], ["Ga", 0.3333, 0.5, 0.1742], ["Ga", 0.5, 0.8333, 0.1742], ["Ga", 0.5, 0.3333, 0.1742], ["Ga", 0.6667, 0.6667, 0.1742], ["Ga", 0.8333, 1.0, 0.1742], ["Ga", 0.6667, 0.1667, 0.1742], ["Ga", 0.8333, 0.5, 0.1742], ["Ga", 0.0, 0.8333, 0.1742], ["Ga", 1.0, 0.3333, 0.1742], ["N", 0.0, 0.5, 0.1885], ["N", 0.1667, 0.8333, 0.1885], ["N", 0.0, 0.0, 0.1885], ["N", 0.1667, 0.3333, 0.1885], ["N", 0.3333, 0.6667, 0.1885], ["N", 0.3333, 0.1667, 0.1885], ["N", 0.5, 0.5, 0.1885], ["N", 0.6667, 0.8333, 0.1885], ["N", 0.5, 0.0, 0.1885], ["N", 0.6667, 0.3333, 0.1885], ["N", 0.8333, 0.6667, 0.1885], ["N", 0.8333, 0.1667, 0.1885], ["Ga", 0.0, 0.5, 0.2322], ["Ga", 0.1667, 0.8333, 0.2322], ["Ga", 0.0, 0.0, 0.2322], ["Ga", 0.1667, 0.3333, 0.2322], ["Ga", 0.3333, 0.6667, 0.2322], ["Ga", 0.3333, 0.1667, 0.2322], ["Ga", 0.5, 0.5, 0.2322], ["Ga", 0.6667, 0.8333, 0.2322], ["Ga", 0.5, 0.0, 0.2322], ["Ga", 0.6667, 0.3333, 0.2322], ["Ga", 0.8333, 0.6667, 0.2322], ["Ga", 0.8333, 0.1667, 0.2322], ["N", 0.1667, 0.6667, 0.2466], ["N", 0.3333, 1.0, 0.2466], ["N", 0.1667, 0.1667, 0.2466], ["N", 0.3333, 0.5, 0.2466], ["N", 0.5, 0.8333, 0.2466], ["N", 0.5, 0.3333, 0.2466], ["N", 0.6667, 0.6667, 0.2466], ["N", 0.8333, 1.0, 0.2466], ["N", 0.6667, 0.1667, 0.2466], ["N", 0.8333, 0.5, 0.2466], ["N", 0.0, 0.8333, 0.2466], ["N", 1.0, 0.3333, 0.2466], ["H", 0.3333, 1.0, 0.2694], ["H", 0.1667, 0.1667, 0.2694], ["H", 0.3333, 0.5, 0.2694], ["H", 0.5, 0.8333, 0.2694], ["H", 0.6667, 0.6667, 0.2694], ["H", 0.6667, 0.1667, 0.2694], ["H", 0.8333, 0.5, 0.2694], ["H", 0.0, 0.8333, 0.2694], ["H", 1.0, 0.3333, 0.2694], ["O", 0.0126, 0.0792, 0.7269], ["O", 0.3318, 0.6757, 0.9601], ["O", 0.497, 0.4855, 0.6691], ["Ho", 0.1677, 0.0349, 0.6986], ["O", 0.503, 0.5959, 0.8394], ["O", 0.873, 0.7863, 0.8347], ["O", 0.7081, 0.5741, 0.7817], ["O", 0.0076, 0.52, 0.9567], ["O", 0.7068, 0.5267, 0.7185], ["O", 0.694, 0.5242, 0.8399], ["Ho", 0.9869, 0.8644, 0.9266], ["Hf", 0.5237, 0.4526, 0.8096], ["O", 0.3494, 0.987, 0.7232], ["O", 0.3357, 0.7257, 0.8563], ["Ho", 0.3295, 0.531, 0.8756], ["O", 0.202, 0.0491, 0.9098], ["Hf", 0.8673, 0.6086, 0.8143], ["Hf", 0.8006, 0.2891, 0.6941], ["O", 0.3396, 0.1501, 0.667], ["O", 0.7462, 0.0973, 0.7196], ["O", 0.1567, 0.8148, 0.6712], ["O", 0.3071, 0.2758, 0.716], ["Hf", 0.1549, 0.7274, 0.8696], ["O", 0.8285, 0.685, 0.9555], ["Ho", 0.5007, 0.3033, 0.695], ["Ho", 0.4634, 0.1185, 0.8136], ["O", 0.0258, 0.6973, 0.9069], ["O", 0.0102, 0.7824, 0.7882], ["O", 0.5089, 0.9927, 0.8448], ["Hf", 0.1964, 0.2075, 0.9369], ["O", 0.8368, 0.1913, 0.9585], ["O", 0.0147, 0.6112, 0.8409], ["Hf", 0.0362, 0.2195, 0.8221], ["O", 0.5039, 0.0958, 0.9039], ["O", 0.3161, 0.8392, 0.9074], ["Ho", 0.2219, 0.8471, 0.7613], ["O", 0.279, 0.6789, 0.7792], ["O", 0.307, 0.3459, 0.9036], ["Hf", 0.6973, 0.6974, 0.8626], ["O", 0.6913, 0.8372, 0.6689], ["Hf", 0.6781, 0.1731, 0.9329], ["O", 0.6644, 0.8723, 0.8545], ["Ho", 0.1876, 0.2633, 0.7568], ["O", 0.5127, 0.7096, 0.9001], ["Ho", 0.0067, 0.3429, 0.9265], ["O", 0.1611, 0.5457, 0.9019], ["Hf", 0.3229, 0.8034, 0.6933], ["O", 0.0434, 0.0698, 0.7913], ["O", 0.1999, 0.3465, 0.8463], ["Ho", 0.8116, 0.5134, 0.9249], ["O", 0.9959, 0.0005, 0.6687], ["O", 0.3196, 0.6368, 0.6711], ["Hf", 0.1868, 0.6766, 0.937], ["O", 0.5039, 0.5182, 0.959], ["O", 0.2094, 0.4503, 0.7325], ["Hf", 0.8553, 0.0382, 0.8783], ["O", 0.8208, 0.333, 0.9084], ["O", 0.6778, 0.3381, 0.9563], ["O", 0.1669, 0.3266, 0.6665], ["O", 0.7724, 0.8298, 0.7215], ["Hf", 0.8462, 0.0077, 0.6953], ["Hf", 0.3462, 0.0174, 0.9331], ["Hf", 0.5472, 0.0276, 0.7369], ["O", 0.059, 0.3232, 0.7837], ["O", 0.2575, 0.0076, 0.7956], ["O", 0.6854, 0.587, 0.9009], ["O", 0.5027, 0.9923, 0.7792], ["O", 0.0515, 0.8497, 0.7297], ["O", 0.1545, 0.3356, 0.9601], ["Hf", 0.078, 0.9359, 0.8213], ["O", 0.4557, 0.8201, 0.7277], ["Hf", 0.6152, 0.6759, 0.9338], ["O", 0.4709, 0.9543, 0.6692], ["Hf", 0.3047, 0.4546, 0.6938], ["O", 0.0388, 0.0278, 0.9591], ["O", 0.0177, 0.1646, 0.9068], ["Hf", 0.6663, 0.6642, 0.6945], ["O", 0.8922, 0.4346, 0.7275], ["O", 0.5042, 0.0319, 0.9602], ["O", 0.8841, 0.4778, 0.7842], ["O", 0.8441, 0.1621, 0.6675], ["Hf", 0.5099, 0.9094, 0.8838], ["Hf", 0.4226, 0.6401, 0.757], ["O", 0.6646, 0.3032, 0.6672], ["O", 0.4867, 0.5933, 0.7184], ["Ho", 0.256, 0.1958, 0.8687], ["Ho", 0.9185, 0.8881, 0.7574], ["O", 0.5658, 0.3057, 0.785], ["O", 0.9536, 0.4668, 0.6702], ["O", 0.837, 0.8558, 0.8942], ["O", 0.1816, 0.8479, 0.9576], ["O", 0.7006, 0.0321, 0.9038], ["O", 0.4141, 0.2726, 0.8342], ["O", 0.1599, 0.6814, 0.7246], ["O", 0.5804, 0.7596, 0.7808], ["O", 0.6205, 0.2428, 0.7262], ["Ho", 0.0722, 0.5, 0.7604], ["Ho", 0.4974, 0.8132, 0.8185], ["O", 0.3375, 0.1709, 0.9594], ["O", 0.8719, 0.1694, 0.8452], ["O", 0.1886, 0.9113, 0.8541], ["O", 0.8227, 0.6658, 0.6684], ["Ho", 0.97, 0.642, 0.6994], ["Hf", 0.7218, 0.4259, 0.7561], ["O", 0.6832, 0.8395, 0.959], ["O", 0.0452, 0.0655, 0.8497], ["O", 0.3849, 0.4514, 0.7786]]}, "definitions": "The barrier for holes is the channel's valence edge less the insulator's, and that for electrons is the insulator's conduction edge less the channel's. By our own rule, the glass's valence edge passes over one filled level for every 20 anions, which in oxides usually puts it 0.2 to 0.7 eV under the highest, and with nitrogen can put it further. Its conduction edge passes over up to as many empty levels that are spread over fewer than ten atoms.", "run_times": ["r²SCAN and HSE06 on the channel's crystal in our DFT code (4 atoms): 11 s on 16 vCPUs (Intel Xeon).", "melt, quench and vibrations of the glass with PET-MAD, 6 runs (98 atoms): 1,258 to 1,694 s each on 4 vCPUs (AMD EPYC).", "r²SCAN relaxation of the glass in our DFT code, 6 runs (98 atoms): 196 to 528 s each on 16 vCPUs (AMD EPYC, Intel Xeon).", "levels of the glass in our DFT code, once with HSE06 and twice with dielectric-dependent PBE0, 6 runs (98 atoms): 441 to 829 s each on 16 vCPUs (AMD EPYC, Intel Xeon).", "melt and quench of the insulator on the channel with PET-MAD, 10 runs (275 atoms): 1,005 to 2,086 s each on 16 vCPUs (AMD EPYC, Intel Xeon).", "r²SCAN relaxation of the stack in our DFT code, 10 runs (365 atoms): 457 to 1,437 s each on 16 vCPUs (Intel Xeon)."]}